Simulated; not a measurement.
{"formula": "Ta7Nb2Rh2", "space_group": "P-1", "property": "relaxed structure and formation energy", "method": {"name": "r²SCAN", "program": "dft", "known_error": "On alloys and other crystals with few anions or none in our tests, it missed measured formation enthalpies by 0.05 eV per atom and volumes by 1.5% on average. Its competing phases and elements may have used any of our builds. Put on one zero, their energies agreed within 0.13 meV per atom in nine of ten, but about one magnetic run in fifty ended in another state."}, "notes": ["A learned potential took the relaxation's first steps, and DFT finished it. No distortion of lower symmetry was looked for, except any that an order of spins or orbitals brings, so the crystal may be unstable against one.", "The values with spin–orbit coupling rest on a further run, with no atom moved. All the others leave it out.", "The hull is built from a list of measured and predicted phases of these elements, in the same method. Most of those were relaxed by a learned potential and then loosely by DFT, which in a few left the potential's cell as it was.", "In our tests the cohesive energies of 22 transition metals missed by 0.4 eV per atom on average, and a compound carries its elements' errors in proportion.", "The states at the Fermi level are averaged over about 0.1 eV.", "A label such as Ta1 counts that element's sites, in the structure's order.", "The formation energy is relative to bcc Ta, bcc Nb and fcc Rh.", "Our list of phases has no other structure of this formula, so none was compared."], "values": {"formation_energy_eV_per_atom": -0.195, "energy_above_hull_meV_per_atom": 80, "cohesive_energy_eV_per_atom": 7.42, "band_gap_eV": 0.0, "states_at_fermi_level_per_eV_per_atom": 0.75, "unenhanced_sommerfeld_coefficient_mJ_per_K2_per_mol_of_atoms": 1.77, "density_g_per_cm3": 14.61, "volume_Å3_per_atom": 17.13, "magnetic_order": "none", "formation_energy_with_spin_orbit_eV_per_atom": -0.2, "band_gap_with_spin_orbit_eV": 0.0, "states_at_fermi_level_with_spin_orbit_per_eV_per_atom": 0.75, "dimensions_of_bonding": 3, "is_polar": false, "nearest_neighbours_Å": {"Ta–Rh": 2.71, "Ta–Nb": 2.75}, "neighbours": {"Ta1": "2 Nb at 2.75 Å, 4 Rh (2 at 2.82 and 2 at 3.34 Å) and 8 Ta (4 at 2.83 to 2.84 and 4 at 3.24 to 3.25 Å)", "Ta2": "3 Rh (1 at 2.77, 1 at 3.22 and 1 at 3.23 Å), 8 Ta at 2.81 to 3.22 Å and 3 Nb (1 at 2.81, 1 at 2.82 and 1 at 3.23 Å)", "Ta3": "2 Rh at 2.71 and 2.78 Å, 3 Nb (1 at 2.80, 1 at 2.81 and 1 at 3.29 Å) and 9 Ta at 2.85 to 3.25 Å", "Ta4": "3 Rh (1 at 2.79, 1 at 2.81 and 1 at 3.29 Å), 3 Nb (2 at 2.80 and 1 at 3.29 Å) and 8 Ta at 2.81 to 3.25 Å", "Nb": "10 Ta (7 at 2.75 to 2.82 and 3 at 3.23 to 3.29 Å), 3 Rh (1 at 2.83 and 2 at 3.24 Å) and 1 Nb at 3.32 Å", "Rh": "10 Ta (6 at 2.71 to 2.82 and 4 at 3.22 to 3.34 Å), 3 Nb (1 at 2.83 and 2 at 3.24 Å) and 1 Rh at 3.01 Å"}, "lowest_mixture_of_other_formulas": [{"formula": "Ta3Rh", "space_group": "Pm-3n", "share_of_atoms": 0.496, "formation_energy_eV_per_atom": -0.364, "structure_is_by_analogy": true}, {"formula": "Ta4Nb4Rh", "space_group": "I4/mmm", "share_of_atoms": 0.372, "formation_energy_eV_per_atom": -0.186, "structure_is_from": "Alexandria"}, {"formula": "Ta6NbRh", "space_group": "Amm2", "share_of_atoms": 0.132, "formation_energy_eV_per_atom": -0.191, "structure_is_from": "Alexandria"}], "energy_above_that_mixture_meV_per_atom": 80}, "structure": {"cell": {"a": 5.401, "b": 5.402, "c": 7.075, "alpha": 69.47, "beta": 77.23, "gamma": 84.02}, "sites": [["Ta", "1a", 0, 0, 0], ["Ta", "2i", 0.1896, 0.9153, 0.3618], ["Ta", "2i", 0.2735, 0.3601, 0.5425], ["Ta", "2i", 0.4528, 0.2736, 0.913], ["Nb", "2i", 0.3535, 0.8163, 0.732], ["Rh", "2i", 0.0971, 0.4552, 0.1931]], "relaxed_in": "r²SCAN", "before_relaxation": {"source": "a calculated one from the Alexandria database", "space_group": "P-1", "cell": {"a": 5.423, "b": 5.426, "c": 7.133, "alpha": 69.51, "beta": 77.31, "gamma": 84.21}, "sites": [["Ta", "1a", 0, 0, 0], ["Ta", "2i", 0.1881, 0.9146, 0.3618], ["Ta", "2i", 0.2737, 0.3603, 0.5436], ["Ta", "2i", 0.4531, 0.2728, 0.9126], ["Nb", "2i", 0.3549, 0.8164, 0.7318], ["Rh", "2i", 0.0969, 0.4554, 0.1924]]}}, "notes_on_the_results": {"notes": ["No lower state came from starting with parallel or opposed spins."]}, "run_times": {"relaxation_and_ground_state": ["The learned potential PET-MAD, first guess at the structure, which DFT may not use (11 atoms): 12 s on 4 vCPUs (Intel Xeon).", "r²SCAN single point (11 atoms, 60 k-points, spin-polarised): 38 s on 4 vCPUs (Intel Xeon).", "r²SCAN single point, 13 runs: from 10 s (11 atoms, 240 k-points, light settings) to 62 s (22 atoms, 120 k-points, spin-polarised, light settings) on 16 vCPUs, summing to 6.5 min.", "r²SCAN relaxation, 2 runs (11 atoms): 39 s (245 k-points, 6 steps) and 57 s (486 k-points, 4 steps) on 16 vCPUs (Intel Xeon).", "r²SCAN single point with band energies (11 atoms, 280 k-points, bands at 580 k-points): 34 s on 16 vCPUs (Intel Xeon).", "r²SCAN single point with density of states (11 atoms, 112 k-points, 896-point k-mesh for the density of states): 19 s on 16 vCPUs (Intel Xeon).", "r²SCAN+SOC single point with density of states (11 atoms, 112 k-points, 896-point k-mesh for the density of states): 1.8 min on 16 vCPUs (Intel Xeon).", "Together these used 2.9 vCPU-hours."]}}